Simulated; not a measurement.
{"formula": "ZrPd7Ge2", "space_group": "I4/mmm", "property": "relaxed structure and formation energy", "method": {"name": "r²SCAN", "program": "dft", "known_error": "On alloys and other crystals with few anions or none in our tests, it missed measured formation enthalpies by 0.05 eV per atom and volumes by 1.5% on average. Its competing phases and elements may have used any of our builds. Put on one zero, their energies agreed within 0.13 meV per atom in nine of ten, but about one magnetic run in fifty ended in another state."}, "notes": ["A learned potential took the relaxation's first steps, and DFT finished it. No distortion of lower symmetry was looked for, except any that an order of spins or orbitals brings, so the crystal may be unstable against one.", "The hull is built from a list of measured and predicted phases of these elements, in the same method. Most of those were relaxed by a learned potential and then loosely by DFT, which in a few left the potential's cell as it was.", "In our tests the cohesive energies of 22 transition metals missed by 0.4 eV per atom on average, and a compound carries its elements' errors in proportion.", "The states at the Fermi level are averaged over about 0.1 eV.", "A label such as Pd1 counts that element's sites, in the structure's order.", "The formation energy is relative to ω-Zr (lower in r²SCAN than its usual form), fcc Pd (ferromagnetic in r²SCAN, unlike the real metal; the moments lower that metal by about 10 meV per Pd atom) and diamond Ge.", "Our list of phases has no other structure of this formula, so none was compared."], "structure": {"cell": {"a": 4.017, "c": 20.123}, "sites": [["Zr", "2a", 0, 0, 0], ["Pd", "2b", 0, 0, 0.5], ["Pd", "4d", 0, 0.5, 0.25], ["Pd", "8g", 0, 0.5, 0.0997], ["Ge", "4e", 0, 0, 0.3259]], "relaxed_in": "r²SCAN", "before_relaxation": {"source": "a calculated one from the Alexandria database", "space_group": "I4/mmm", "cell": {"a": 4.053, "c": 20.296}, "sites": [["Zr", "2a", 0, 0, 0], ["Pd", "2b", 0, 0, 0.5], ["Pd", "4d", 0, 0.5, 0.25], ["Pd", "8g", 0, 0.5, 0.0998], ["Ge", "4e", 0, 0, 0.3256]]}}, "values": {"formation_energy_eV_per_atom": -0.629, "energy_above_hull_meV_per_atom": 27, "cohesive_energy_eV_per_atom": 4.84, "band_gap_eV": 0.0, "states_at_fermi_level_per_eV_per_atom": 0.22, "unenhanced_sommerfeld_coefficient_mJ_per_K2_per_mol_of_atoms": 0.53, "density_g_per_cm3": 10.04, "volume_Å3_per_atom": 16.23, "magnetic_order": "none", "dimensions_of_bonding": 3, "is_polar": false, "nearest_neighbours_Å": {"Pd–Ge": 2.5, "Pd–Pd": 2.84, "Zr–Pd": 2.84}, "neighbours": {"Zr": "12 Pd at 2.84 Å [cuboctahedron]", "Pd1": "8 Pd at 2.84 Å and 4 Zr at 2.84 Å [cuboctahedron]", "Pd2": "4 Ge at 2.52 Å and 6 Pd (4 at 2.84 and 2 at 3.02 Å)", "Pd3": "2 Ge at 2.50 Å (107° apart), 2 Zr at 2.84 Å and 7 Pd (6 at 2.84 and 1 at 3.02 Å)", "Ge": "8 Pd (4 at 2.50 and 4 at 2.52 Å) [cube]"}, "lowest_mixture_of_other_formulas": [{"formula": "ZrPd5Ge", "space_group": "P4/mmm", "share_of_atoms": 0.7, "formation_energy_eV_per_atom": -0.714, "structure_is_from": "Alexandria"}, {"formula": "Pd2Ge", "space_group": "P-62m", "share_of_atoms": 0.3, "formation_energy_eV_per_atom": -0.522, "structure_is_from": "the Materials Project"}], "energy_above_that_mixture_meV_per_atom": 27}, "notes_on_the_results": {"notes": ["No lower state came from starting with parallel spins.", "Its electrons could fill whole bands, but these overlap the next by at least 1.43 eV."]}, "run_times": {"relaxation_and_ground_state": ["The learned potential PET-MAD, first guess at the structure, which DFT may not use (10 atoms): 25 s on 4 vCPUs (AMD EPYC).", "r²SCAN single point, 5 runs (10 atoms): from 8 s (243 k-points, light settings) to 26 s (576 k-points) on 4 vCPUs (AMD EPYC), summing to 81 s.", "r²SCAN relaxation (10 atoms, 243 k-points, 6 steps): 25 s on 4 vCPUs (AMD EPYC).", "r²SCAN single point with band energies (10 atoms, 288 k-points, bands at 157 k-points): 11 s on 16 vCPUs (AMD EPYC).", "Together these used 12 vCPU-minutes."]}}